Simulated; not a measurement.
{"material": "P2₁3 CoSi(100) on Fm-3m LaBi(100)", "family": "joints between two conductors", "design": {"substrate": "LaBi", "film": "CoSi", "fit": 1}, "method": "One abrupt interface between two stoichiometric slabs in vacuum, at 0 K, with the film strained to the substrate. Indices are on the axes of each space group's standard setting. Each crystal was relaxed beforehand in r²SCAN+rVV10 in VASP. The learned potential PET-MAD ranked its faces and endings, and with D3 chose the arrangement, and but for magnetic metals and some other magnets set the film's thinning and inner displacements and each slab's far face, which DFT holds as they are. r²SCAN+rVV10 in our DFT code (PAW, 480 eV, dipole correction) relaxed up to 6 Å on each side of the interface, and the same atoms of each slab alone, for up to three pairs of endings. The values are those of the pair with the highest work of separation less the cost of its two cuts, which is the potential's less what the bare slabs gain in DFT.", "check_against_measurements": {"summary": "The works were compared with published values for 30 pairs. The 6 pairs of solid elements, whose values rest on estimated surface energies, were 0.27 J/m² off (root mean square), but the 24 of a metal on a carbide, nitride or boride, mostly measured as liquid drops and then raised by 28% (the median by which the solid metals' calculated surface energies exceed their liquids' measured surface tensions), were 1.3 J/m² too high on average, and their differences hardly beat predicting none (1.15 against 1.26 J/m²). The work functions of 41 faces, nearly all of elements, were 0.31 eV off, and 0.11 eV too low on average. Works between other compounds, and the distance, are unchecked. About a fifth of the library was added after this comparison: most of its magnets, ordered alloys and semimetals, every crystal of over 24 atoms, and those with Pr, Nd or a noble gas.", "properties": {"work of separation": {"bar": "missed, with an error in a change of 1.18 J/m², against a bar of 0.45 and 1.44 for predicting no change", "least_change_taken_as_resolved": "1.45 J/m²"}, "contact potential": {"bar": "missed, with an error in a change of 0.41 eV, against a bar of 0.30 and 0.82 for predicting no change", "least_change_taken_as_resolved": "0.45 eV"}}}, "warnings": ["Nothing tests how far the two crystals would react in time, or whether this interface could be grown. Other faces, endings or oxygen contents can give very different values."], "caution": "Some of these results are doubtful; see the notes after them.", "substrate": {"formula": "LaBi", "space_group": "Fm-3m", "lattice_lengths_A": [6.63, 6.63, 6.63], "face": "(100)", "cells_in_the_ending": 1, "outer_planes_before_relaxing": "LaBi, LaBi at 3.3 Å", "on_the_relaxed_bare_face": "each element's outermost atom lies at a depth of 0.0 Å for Bi and 0.2 Å for La", "bare_work_function_eV": 3.82}, "film": {"formula": "CoSi", "space_group": "P2_13", "lattice_lengths_A": [4.376, 4.376, 4.376], "face": "(100)", "cells_in_the_ending": 1, "outer_planes_before_relaxing": "CoSi, CoSi at 0.9 Å, CoSi at 2.2 Å", "on_the_relaxed_bare_face": "each element's outermost atom lies at a depth of 0.0 Å for Si and 0.1 Å for Co", "note": "The lattice lengths are the unstrained crystal's, and the bare levels the strained film's.", "bare_work_function_eV": 4.64}, "fit": "5 cells of CoSi(100) on 4 of LaBi(100), with [02-1] along [011], in 87.9 Å² and 152 atoms; the film is strained by −4.2% and −4.2% in the plane and +4.1% along its normal", "values": {"work_of_separation_J_per_m2": 1.77, "shortest_distance_across_A": 2.46, "contact_potential_eV": 0.82}, "standard_errors": {"contact_potential_eV": 0.09}, "definitions": {"work_of_separation_J_per_m2": "The energy to part the interface into two relaxed slabs, with the film still strained.", "shortest_distance_across_A": "The shortest distance between an atom of the substrate and one of the film.", "contact_potential_eV": "The film's work function less the substrate's, on the bare faces that join.", "standard_errors": "Rough allowances for tied endings, a field in a slab, charge in r²SCAN's bands or a semimetal's gap on the k-mesh. They aren't statistical, and leave out the method's own error."}, "search": ["the learned potential PET-MAD, with D3's dispersion, relaxed 32 placings, and has a work of separation of 1.90 J/m² for this one", "LaBi ends, before relaxing and in one cell of its face, in LaBi, LaBi at 3.3 Å", "CoSi ends, before relaxing and in one cell of its face, in CoSi, CoSi at 0.9 Å, CoSi at 2.2 Å", "CoSi is chiral, and the search may have laid it in either hand"], "other_endings": [], "bonding": "shortest distance across 2.46 Å (Co–La, the film's atom first); contacts within 1.17 times their covalent radii and 0.7 Å of both atoms' shortest: Co–La 6.8 per nm² at 2.46–3.41 Å, Co–Bi 4.5 per nm² at 2.75–2.79 Å, Si–Bi 2.3 per nm² at 2.78–2.81 Å, Si–La 5.7 per nm² at 2.89–3.42 Å", "structure": {"cell_A": [[9.376, 0.0, 0.0], [0.0, 9.376, 0.0], [0.0, 0.0, 38.4]], "symbols": "La Bi La Bi La Bi La Bi La Bi La Bi La Bi La Bi La Bi La Bi La Bi La Bi La Bi La Bi La Bi La Bi Co Si Si Co Co Si Si Co Co Si Si Co Co Si Si Co Co Si Si Co Co Si Si Co Co Si Si Co Co Si Si Co Co Si Si Co Co Si Si Co Co Si Si Co Co Si Si Co Co Si Si Co Co Si Si Co Co Si Si Co Co Si Si Co Co Si Si Co Co Si Si Co Co Si Si Co Co Si Si Co Co Si Si Co Co Si Si Co Co Si Si Co Co Si Si Co Co Si Si Co Co Si Si Co Co Si Si Co Co Si Si Co Co Si Si Co Co Si Si Co", "substrate_atoms": 32, "positions_from_the_learned_potential_A": [[2.34, 2.36, 7.07], [4.68, 0.02, 6.93], [9.37, 0.01, 10.22], [2.34, 2.35, 10.28], [2.33, 2.35, 13.51], [9.37, 9.37, 13.59], [9.33, 9.34, 17.0], [2.47, 2.46, 16.75], [2.34, 7.05, 7.07], [4.68, 4.7, 6.93], [9.37, 4.7, 10.22], [2.34, 7.04, 10.28], [2.32, 7.05, 13.52], [9.37, 4.69, 13.58], [0.03, 4.54, 17.0], [2.18, 7.09, 16.78], [7.03, 2.36, 7.07], [9.37, 0.02, 6.93], [4.69, 0.01, 10.22], [7.03, 2.35, 10.28], [7.04, 2.34, 13.59], [4.69, 9.37, 13.58], [4.69, 0.03, 16.94], [7.08, 2.31, 16.87], [7.03, 7.05, 7.07], [9.37, 4.7, 6.93], [4.69, 4.7, 10.22], [7.03, 7.04, 10.28], [7.04, 7.03, 13.6], [4.68, 4.69, 13.51], [4.62, 4.87, 16.74], [7.01, 6.93, 16.9], [1.06, 5.17, 31.39], [8.92, 3.51, 31.47], [2.04, 3.32, 30.73], [8.01, 5.37, 30.49], [0.36, 3.84, 29.19], [7.44, 3.64, 29.22], [8.76, 5.73, 28.35], [8.41, 1.83, 28.28], [1.07, 5.19, 26.98], [8.99, 3.51, 26.94], [2.05, 3.3, 26.11], [8.03, 5.33, 26.04], [0.37, 3.84, 24.72], [7.45, 3.65, 24.67], [8.76, 5.73, 23.84], [8.41, 1.82, 23.79], [1.07, 5.18, 22.49], [8.99, 3.5, 22.41], [2.06, 3.29, 21.55], [8.03, 5.33, 21.57], [0.38, 3.86, 20.25], [7.46, 3.69, 20.04], [8.81, 5.82, 19.47], [8.4, 1.85, 19.26], [2.93, 1.42, 31.39], [1.42, 9.13, 31.47], [3.91, 8.95, 30.73], [0.51, 1.62, 30.49], [2.24, 0.09, 29.19], [9.32, 9.27, 29.22], [1.26, 1.98, 28.35], [0.91, 7.45, 28.28], [2.95, 1.44, 26.98], [1.49, 9.13, 26.94], [3.93, 8.93, 26.11], [0.53, 1.58, 26.04], [2.24, 0.09, 24.72], [9.33, 9.28, 24.67], [1.25, 1.98, 23.84], [0.91, 7.45, 23.78], [2.94, 1.44, 22.49], [1.49, 9.13, 22.4], [3.93, 8.92, 21.6], [0.52, 1.58, 21.53], [2.23, 0.12, 20.25], [9.34, 9.31, 20.05], [1.27, 2.01, 19.25], [0.97, 7.45, 19.28], [6.68, 3.29, 31.39], [5.17, 1.63, 31.47], [7.66, 1.45, 30.73], [4.26, 3.5, 30.49], [5.99, 1.97, 29.19], [3.69, 1.76, 29.22], [5.01, 3.86, 28.35], [4.66, 9.33, 28.28], [6.7, 3.31, 26.98], [5.24, 1.63, 26.94], [7.68, 1.43, 26.11], [4.28, 3.45, 26.04], [6.0, 1.97, 24.72], [3.7, 1.78, 24.67], [5.0, 3.85, 23.84], [4.66, 9.32, 23.79], [6.69, 3.31, 22.5], [5.23, 1.63, 22.43], [7.7, 1.42, 21.57], [4.26, 3.45, 21.55], [5.98, 1.99, 20.31], [3.68, 1.8, 20.06], [5.09, 3.87, 19.4], [4.69, 9.33, 19.44], [8.56, 8.92, 31.39], [7.05, 7.26, 31.47], [0.16, 7.07, 30.73], [6.14, 9.12, 30.49], [7.86, 7.59, 29.19], [5.57, 7.39, 29.22], [6.88, 0.11, 28.35], [6.53, 5.58, 28.28], [8.58, 8.94, 26.98], [7.12, 7.26, 26.94], [0.18, 7.05, 26.11], [6.15, 9.08, 26.04], [7.87, 7.59, 24.72], [5.58, 7.4, 24.67], [6.88, 0.11, 23.84], [6.54, 5.57, 23.79], [8.58, 8.94, 22.5], [7.11, 7.26, 22.43], [0.21, 7.06, 21.57], [6.16, 9.08, 21.59], [7.87, 7.66, 20.3], [5.58, 7.41, 20.08], [6.91, 0.15, 19.32], [6.6, 5.61, 19.28], [4.81, 7.04, 31.39], [3.3, 5.38, 31.47], [5.79, 5.2, 30.73], [2.39, 7.25, 30.49], [4.11, 5.72, 29.19], [1.82, 5.51, 29.22], [3.13, 7.61, 28.35], [2.78, 3.7, 28.28], [4.82, 7.06, 26.98], [3.37, 5.38, 26.94], [5.81, 5.18, 26.11], [2.4, 7.2, 26.04], [4.12, 5.72, 24.72], [1.82, 5.53, 24.67], [3.12, 7.6, 23.83], [2.78, 3.7, 23.78], [4.82, 7.05, 22.5], [3.35, 5.37, 22.41], [5.82, 5.17, 21.57], [2.4, 7.19, 21.52], [4.12, 5.73, 20.26], [1.87, 5.52, 20.0], [3.22, 7.63, 19.3], [2.84, 3.68, 19.21]], "relaxed_positions_A": [[2.34, 2.36, 7.07], [4.68, 0.02, 6.93], [9.37, 0.01, 10.22], [2.34, 2.35, 10.28], [2.33, 2.36, 13.52], [9.37, 9.39, 13.56], [9.33, 9.41, 16.95], [2.45, 2.46, 16.76], [2.34, 7.05, 7.07], [4.68, 4.7, 6.93], [9.37, 4.7, 10.22], [2.34, 7.04, 10.28], [2.32, 7.06, 13.53], [9.38, 4.7, 13.55], [0.03, 4.57, 16.94], [2.18, 7.12, 16.8], [7.03, 2.36, 7.07], [9.37, 0.02, 6.93], [4.69, 0.01, 10.22], [7.03, 2.35, 10.28], [7.04, 2.35, 13.57], [4.69, 9.39, 13.56], [4.67, 0.07, 16.96], [7.06, 2.38, 16.86], [7.03, 7.05, 7.07], [9.37, 4.7, 6.93], [4.69, 4.7, 10.22], [7.03, 7.04, 10.28], [7.03, 7.04, 13.59], [4.68, 4.7, 13.5], [4.61, 4.89, 16.75], [7.02, 6.96, 16.92], [1.05, 5.16, 31.45], [8.91, 3.5, 31.53], [2.02, 3.31, 30.79], [8.0, 5.36, 30.55], [0.35, 3.83, 29.26], [7.43, 3.63, 29.28], [8.75, 5.72, 28.42], [8.4, 1.82, 28.34], [1.06, 5.18, 27.05], [8.98, 3.5, 27.0], [2.04, 3.29, 26.17], [8.01, 5.32, 26.11], [0.36, 3.83, 24.79], [7.44, 3.64, 24.73], [8.75, 5.72, 23.89], [8.4, 1.81, 23.83], [1.06, 5.18, 22.52], [8.98, 3.49, 22.44], [2.06, 3.29, 21.59], [8.02, 5.33, 21.57], [0.4, 3.85, 20.25], [7.49, 3.67, 20.04], [8.82, 5.82, 19.48], [8.4, 1.83, 19.24], [2.92, 1.41, 31.45], [1.41, 9.12, 31.53], [3.9, 8.94, 30.79], [0.5, 1.61, 30.55], [2.22, 0.08, 29.26], [9.31, 9.26, 29.28], [1.24, 1.97, 28.42], [0.9, 7.44, 28.34], [2.94, 1.43, 27.05], [1.48, 9.13, 27.0], [3.92, 8.92, 26.17], [0.51, 1.57, 26.11], [2.23, 0.08, 24.79], [9.31, 9.27, 24.73], [1.24, 1.97, 23.89], [0.9, 7.44, 23.84], [2.92, 1.43, 22.52], [1.48, 9.12, 22.44], [3.93, 8.92, 21.63], [0.52, 1.57, 21.53], [2.25, 0.12, 20.26], [9.35, 9.29, 20.06], [1.27, 2.0, 19.28], [0.99, 7.43, 19.29], [6.67, 3.28, 31.45], [5.16, 1.62, 31.53], [7.65, 1.44, 30.79], [4.25, 3.49, 30.55], [5.97, 1.96, 29.26], [3.68, 1.76, 29.28], [4.99, 3.85, 28.42], [4.65, 9.32, 28.34], [6.69, 3.3, 27.05], [5.23, 1.63, 27.0], [7.67, 1.42, 26.17], [4.26, 3.45, 26.11], [5.98, 1.96, 24.79], [3.69, 1.77, 24.73], [4.99, 3.85, 23.89], [4.65, 9.3, 23.84], [6.68, 3.31, 22.53], [5.22, 1.62, 22.47], [7.7, 1.41, 21.6], [4.26, 3.45, 21.55], [6.0, 1.98, 20.34], [3.7, 1.79, 20.07], [5.13, 3.87, 19.43], [4.71, 9.34, 19.41], [8.55, 8.91, 31.45], [7.03, 7.25, 31.53], [0.15, 7.06, 30.79], [6.12, 9.11, 30.55], [7.85, 7.58, 29.26], [5.56, 7.38, 29.28], [6.87, 0.1, 28.42], [6.52, 5.57, 28.34], [8.56, 8.93, 27.05], [7.1, 7.25, 27.0], [0.17, 7.05, 26.17], [6.14, 9.07, 26.11], [7.86, 7.58, 24.79], [5.56, 7.39, 24.73], [6.87, 0.1, 23.9], [6.52, 5.56, 23.83], [8.58, 8.94, 22.53], [7.1, 7.25, 22.48], [0.21, 7.05, 21.61], [6.16, 9.07, 21.62], [7.87, 7.65, 20.34], [5.6, 7.41, 20.07], [6.93, 0.14, 19.38], [6.63, 5.61, 19.28], [4.8, 7.04, 31.45], [3.28, 5.37, 31.53], [5.77, 5.19, 30.79], [2.37, 7.24, 30.55], [4.1, 5.71, 29.26], [1.81, 5.51, 29.28], [3.12, 7.6, 28.42], [2.77, 3.69, 28.34], [4.81, 7.05, 27.05], [3.35, 5.38, 27.0], [5.79, 5.17, 26.17], [2.39, 7.2, 26.11], [4.11, 5.71, 24.79], [1.81, 5.52, 24.73], [3.11, 7.59, 23.89], [2.77, 3.69, 23.83], [4.8, 7.05, 22.51], [3.34, 5.37, 22.44], [5.82, 5.17, 21.6], [2.41, 7.2, 21.52], [4.13, 5.73, 20.27], [1.88, 5.5, 20.03], [3.24, 7.63, 19.32], [2.89, 3.67, 19.2]], "largest_force_eV_per_A": 0.025}, "notes_on_the_results": {"warnings": ["LaBi has few states at its Fermi level, which its faces, strain or doping can therefore move, and it's calculated without spin–orbit coupling. On this k-mesh its slab shows a gap of 0.19 eV, within which that level is unsure, and the standard errors allow half of it."]}, "run_times": ["structure search with the learned potential PET-MAD and D3 (152 atoms): 207 s on 16 vCPUs (AMD EPYC).", "r²SCAN+rVV10 relaxation of a slab in our DFT code, 3 runs (32 to 152 atoms): 33 to 323 s each on 16 vCPUs (AMD EPYC, Intel Xeon).", "r²SCAN+rVV10 single point of a slab in our DFT code (152 atoms): 366 s on 60 vCPUs (Intel Xeon).", "r²SCAN+rVV10 single point of a slab in our DFT code, 2 runs (32 to 120 atoms): 66 to 465 s each on 16 vCPUs (AMD EPYC, Intel Xeon)."]}